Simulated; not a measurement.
{"formula": "Cu2RuGa", "space_group": "P4/mmm", "property": "plasma frequency and Fermi velocity", "method": {"name": "r²SCAN", "program": "The DFT code and BoltzTraP2 26.3.1", "known_error": "In our tests on 28 metals, its plasma frequencies missed the measured ones by 13% in the median and were mostly too high, most of all in the magnets Fe and FeSn, at 1.7 and 2.6 times the measured."}, "notes": ["BoltzTraP2 interpolated the bands from 360 irreducible k-points. The sums over the Fermi surface are at 300 K, without spin–orbit coupling. The plasma frequency is Drude's, unscreened. All electrons are taken to have one mean free path λ, which isn't calculated. Correlations that make electrons heavier are left out.", "These are the figures of the magnetic order that is given, and can change much with that order.", "The remaining notes are on the crystal's structure and ground state.", "r²SCAN can give a metal moments that are too large, or that the real one lacks, and can choose the wrong order."], "caution": "The crystal's structure or ground state is in some doubt; see the notes after the results.", "structure": {"cell": {"a": 3.595, "c": 3.942}, "sites": [["Cu", "2e", 0, 0.5, 0.5], ["Ru", "1a", 0, 0, 0], ["Ga", "1c", 0.5, 0.5, 0]], "relaxed_in": "r²SCAN", "starting_structure": "a calculated one from the Alexandria database"}, "values": {"plasma_frequency_eV": 4.53, "rms_fermi_velocity_1e5_m_per_s": 5.28, "resistivity_times_mean_free_path_1e-16_ohm_m2": 14.3, "lowest_plasma_frequency_eV": 4.16, "highest_plasma_frequency_eV": 4.7, "resistivity_times_mean_free_path_along_best_axis_1e-16_ohm_m2": 13.7, "resistivity_times_mean_free_path_along_worst_axis_1e-16_ohm_m2": 14.7, "spin_polarisation_of_current_percent": 31}, "ground_state": {"method": "r²SCAN", "program": "dft", "energy_above_hull_meV_per_atom": 61, "magnetic_order": "ferromagnetic"}, "notes_on_the_results": {"notes": ["The plasma frequency is 4.70 eV in the ab plane and 4.16 along c, with a root mean square of 4.53.", "The resistivity times λ is 14.7 × 10⁻¹⁶ Ω m² in the ab plane and 13.7 along c, with a harmonic mean of 14.3.", "The mean plasma frequency is 3.67 eV for the majority spin and 2.66 eV for the minority spin, which add in squares. In these sums the two spins have 0.12 and 0.24 states per eV and atom, with root-mean-square velocities of 7.35 and 3.81 × 10⁵ m/s. With one relaxation time, the current's spin polarisation is 31%, in favour of the majority spin.", "The remaining notes are on the crystal's structure and ground state.", "The ground state leaves out spin–orbit coupling, which is strong on Ru, and can change or remove the moments, and with them the order and any gap."]}, "run_times": {"this_property": ["r²SCAN single point with band energies (4 atoms, 4,056 k-points, bands at 135 k-points, spin-polarised): 33 s on 4 vCPUs (AMD EPYC).", "r²SCAN single point with band energies, 2 runs (4 atoms, 4,056 k-points, spin-polarised): 11 s (bands at 360 k-points) and 15 s (bands at 320 k-points) on 16 vCPUs (AMD EPYC).", "BoltzTraP2, band interpolation and Boltzmann transport, 2 runs (4 atoms, 8 bands): 13 s (360 irreducible k-points) and 17 s (135 irreducible k-points) on 4 vCPUs (AMD EPYC).", "Together these used 11 vCPU-minutes."]}}